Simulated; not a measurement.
{"formula": "Fe5GaAl2", "space_group": "I4/mmm", "property": "Bader charges", "method": {"name": "r²SCAN, with Bader's analysis of the density", "program": "our DFT code", "known_error": "In our tests on over 100 crystals, our DFT code's and VASP's mean charges of an element differed by 0.01 e in the median, and by about 0.3 e at most, in perchlorates, where our DFT code's match a calculation with all the electrons."}, "notes": ["Sites are numbered by element in the order of the structure's list, and are given only where an element's atoms differ by 0.05 e or more.", "A Bader charge is not an oxidation state: in a salt it's usually smaller, and in an alloy it also counts how the atoms share the space.", "Our own script averages the atoms' charges, and gives any maximum of the density on a bond between two like atoms of a non-metal or metalloid to those atoms.", "Electrons between the atoms, as in an electride, count as an atom's unless the density has a maximum there.", "The remaining notes are on the crystal's structure and ground state.", "r²SCAN puts the magnetic metals Cr, Fe and Co too low in energy beside many of their compounds, so one that has been made can seem unstable, most of all where that element is among its competing phases.", "r²SCAN can give a metal moments that are too large, or that the real one lacks, and can choose the wrong order."], "values": {"mean_charges_e": {"Fe": -0.5, "Ga": -0.12, "Al": 1.31}, "charges_of_unlike_sites_e": {"Fe1": 0.07, "Fe2": -0.64}, "mean_basin_volumes_Å3": {"Fe": 14.1, "Ga": 13.5, "Al": 8.1}}, "structure": {"cell": {"a": 6.108, "c": 5.379}, "sites": [["Fe", "2a", 0, 0, 0], ["Fe", "8f", 0.25, 0.25, 0.25], ["Ga", "2b", 0, 0, 0.5], ["Al", "4c", 0, 0.5, 0]], "relaxed_in": "r²SCAN", "starting_structure": "a calculated one from the Alexandria database"}, "ground_state": {"method": "r²SCAN", "program": "our DFT code", "energy_above_hull_meV_per_atom": 92, "magnetic_order": "ferromagnetic"}, "run_times": {"this_property": ["Our DFT code, r²SCAN single point with Bader charges (8 atoms, 864 k-points, spin-polarised): 67 s on 4 vCPUs (AMD EPYC)."]}}